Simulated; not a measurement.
{"formula": "Y5Al2Sb2", "space_group": "Cmce", "property": "magnetic moments under pressure", "method": {"name": "r²SCAN+rVV10, from cells of slightly less and more volume with the shape and atoms relaxed, at 0 K", "program": "dft", "known_error": "In our tests of r²SCAN on three strongly magnetic metals, the net moment's fall with pressure was within 12% of the measured one in two of them, but three times too small in YFe₂, and in 29 crystals whose d ln m/d ln V was 1 or more, another meta-GGA found no magnetic order in half, and typically differed by a factor of two in the rest."}, "notes": ["The values leave out spin–orbit coupling."], "caution": "The crystal's structure or ground state is in some doubt; see the notes after the results.", "structure": {"cell": {"a": 15.434, "b": 7.979, "c": 7.976}, "sites": [["Y", "4a", 0, 0, 0], ["Y", "16g", 0.1331, 0.1707, 0.3314], ["Al", "8f", 0, 0.121, 0.6204], ["Sb", "8d", 0.2045, 0, 0]], "relaxed_in": "r²SCAN+rVV10", "starting_structure": "a calculated one from the Alexandria database"}, "values": {"log_moment_slope_with_log_volume": 1.43, "hydrostatic_bulk_modulus_GPa": 65.7}, "ground_state": {"method": "r²SCAN+rVV10", "program": "dft", "energy_above_hull_meV_per_atom": 0, "magnetic_order": "ferromagnetic", "kind_of_order_is_decided_in_this_method": false}, "notes_on_the_results": {"notes": ["With 2% less and more volume (steps of 0.02 in ln V), and the shape and atoms relaxed, in the same magnetic order, the pressure changes by +1.37 and −1.26 GPa, which is a bulk modulus of 65.7 GPa. Each 1% of volume changes a by 0.34%, b by 0.32% and c by 0.34%.", "The integral of the spin density's size, which is 0.12 μB per atom, changes by −3.19% when squeezed and by +2.51% when stretched, so d ln m/d ln V is 1.43. The net moment changes by −0.023 and +0.017 μB per formula unit.", "The remaining notes are on the crystal's structure and ground state.", "The magnetic order is undecided, since the lowest states are too close to rank with confidence. DFT often gives a metal weak moments that the real one lacks, so this one's may not be real."]}, "run_times": {"this_property": ["r²SCAN+rVV10 relaxation in a fixed cell, 6 runs (18 atoms, 200 k-points, spin-polarised): from 44 s (2 steps) to 99 s (4 steps) on 16 vCPUs, summing to 7.2 min."]}}